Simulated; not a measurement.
{"formula": "Ag5AlF8", "space_group": "I-4", "property": "refractive index and optical absorption", "method": {"name": "r²SCAN by independent particles, moved to HSE06's gap, without excitons, local fields, phonons or spin–orbit coupling", "program": "dft", "known_error": "In our tests on 54 crystals with direct gaps over 1.2 eV, it missed the refractive index measured below the gap by 3% on average, while Abbe numbers were about a quarter too high, and absorption near the edge was often only half the measured."}, "notes": ["The onsets share the error of HSE06's gap. In our tests on 80 compounds of Cu or Ag, HSE06 missed the measured gap by 0.35 eV on average, and was usually too narrow.", "The remaining notes are on the crystal's structure and ground state.", "r²SCAN puts Cu's and Ag's filled d levels too high, so such a compound's gap is typically 1 to 2 eV too narrow, and can close."], "caution": "Some of these results are doubtful; see the notes after them.", "values": {"refractive_index_at_long_wavelengths": 1.66, "electronic_permittivity": 2.74, "refractive_index_at_589_nm": 1.7, "refractive_index_at_589_nm_by_polarisation": {"across c": 1.7, "along c": 1.69}, "birefringence_at_long_wavelengths": 0.001, "birefringence_at_589_nm": 0.01, "abbe_number": null, "onset_of_direct_absorption_at_1_per_μm_eV": 2.85, "onset_above_band_gap_eV": 0.61, "onset_of_direct_absorption_at_10_per_μm_eV": 5.14, "direct_absorption_at_589_nm_per_μm": 0, "efficiency_of_an_ideal_solar_cell_0.5_μm_thick_by_direct_absorption_percent": 7.2}, "structure": {"cell": {"a": 9.097, "c": 5.408}, "sites": [["Ag", "2a", 0, 0, 0], ["Ag", "8g", 0.1664, 0.2461, 0.7502], ["Al", "2c", 0, 0.5, 0.25], ["F", "8g", 0.0309, 0.6491, 0.4342], ["F", "8g", 0.0638, 0.7582, 0.9661]], "relaxed_in": "r²SCAN", "starting_structure": "a calculated one from the Alexandria database"}, "ground_state": {"method": "r²SCAN", "program": "dft", "energy_above_hull_meV_per_atom": 146, "magnetic_order": "none"}, "notes_on_the_results": {"notes": ["Every transition is moved up by 1.40 eV, which makes the least direct gap 2.36 eV, as in HSE06. The band gap in HSE06 is 2.25 eV, and without phonons nothing is absorbed between the two.", "The transition across r²SCAN's least direct gap, at Γ, is forbidden or nearly so: its Kane energy 2|p|²/m is under 0.01 eV. No transition at that point up to 3.0 eV higher has a mean Kane energy of 1 eV.", "Direct absorption that is under 1 per μm, but can still matter in a thick piece, begins at the least direct gap of 2.36 eV.", "Some polarisation reaches 1 per μm at 2.80 eV, and at 3.27 eV all of them do, a spread of 0.47 eV. By axis, it is first reached at 2.80 eV across c and 3.27 eV along c.", "Up to 9 eV, the mean ε₂, smoothed by 0.1 eV, has a peak of 1.6 at 7.9 eV.", "The mean index rises by 0.0437 from 656 to 486 nm, for an Abbe number of 15.9, which doesn't count, since the crystal absorbs at or near those wavelengths.", "Sunlight (AM1.5G) offers 9.8 mA/cm² above the band gap of 2.25 eV, of which a film 500 nm thick on a mirror, with no reflection at its front, absorbs 4.1 by direct transitions. With only the radiative loss of a perfect absorber with that gap, a film's efficiency would be 7.2%. That is as uncertain as the absorption near the edge.", "The shift exceeds the gap that it corrects, so the strength of the absorption near the edge is uncertain.", "The remaining notes are on the crystal's structure and ground state.", "The crystal's relaxation moved far from the starting structure."]}, "run_times": {"this_property": ["HSE06 single point with band energies (14 atoms, 81 k-points, bands at 5 k-points): 38 s on 16 vCPUs (AMD EPYC).", "r²SCAN single point with independent-particle optics (14 atoms, 160 k-points, 80-point k-mesh for the optics, 124 bands, k·p interpolation between the k-points): 39 s on 4 vCPUs (AMD EPYC).", "r²SCAN single point with independent-particle optics (14 atoms, 160 k-points, 1 k-point for the optics, 19 empty bands): 34 s on 4 vCPUs (AMD EPYC).", "Together these used 15 vCPU-minutes."]}}